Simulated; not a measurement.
{"formula": "Ba2EuNbO6", "space_group": "C2/c", "property": "Bader charges", "method": {"name": "r²SCAN, with Bader's analysis of the density", "program": "our DFT code", "known_error": "In our tests on over 100 crystals, our DFT code's and VASP's mean charges of an element differed by 0.01 e in the median, and by about 0.3 e at most, in perchlorates, where our DFT code's match a calculation with all the electrons."}, "notes": ["A Bader charge is not an oxidation state: in a salt it's usually smaller, and in an alloy it also counts how the atoms share the space.", "Our own script averages the atoms' charges, and gives any maximum of the density on a bond between two like atoms of a non-metal or metalloid to those atoms.", "The remaining notes are on the crystal's structure and ground state.", "The crystal's structure is within 0.1 Å of space group C2/m.", "r²SCAN puts Eu's filled 4f levels too high, which narrows the gap of a compound of divalent Eu or closes it, and its volume can be 5% too small. It also binds trivalent Eu too weakly, by about 0.6 eV for each Eu atom beyond its usual error, in our test against measurement.", "Beside the open 4f shell of trivalent Ce, Eu or Yb, the gap in r²SCAN usually opens at the 4f levels, and was 4 to 8 times too narrow in our tests on five oxides.", "r²SCAN can choose the wrong magnetic order, or give one to a crystal that really has none."], "caution": "The crystal's structure or ground state is in some doubt; see the notes after the results.", "structure": {"cell": {"a": 10.459, "b": 6, "c": 10.416, "beta": 108.93}, "sites": [["Ba", "8f", 0.1231, 0.2493, 0.6243], ["Eu", "4c", 0.25, 0.25, 0], ["Nb", "4e", 0, 0.249, 0.25], ["O", "8f", 0.1007, 0.0141, 0.3802], ["O", "8f", 0.1019, 0.484, 0.3788], ["O", "8f", 0.1428, 0.2468, 0.1606]], "relaxed_in": "r²SCAN", "starting_structure": "a calculated one from the Materials Project"}, "values": {"mean_charges_e": {"Ba": 1.58, "Eu": 2.05, "Nb": 2.86, "O": -1.35}, "mean_basin_volumes_Å3": {"Ba": 23.2, "Eu": 14.5, "Nb": 8.8, "O": 14.2}}, "ground_state": {"method": "r²SCAN", "program": "our DFT code", "energy_above_hull_meV_per_atom": 0, "magnetic_order": "ferromagnetic", "kind_of_order_is_decided_in_this_method": false}, "notes_on_the_results": {"notes": ["The remaining notes are on the crystal's structure and ground state.", "The crystal's relaxation began in space group I4/m with 10 atoms in the primitive cell, and didn't keep that symmetry.", "Its Eu has a moment of about 6 μB, which marks it as trivalent, or nearly so. The real trivalent ion has no moment in its ground state, since its orbital moment, which is left out here, cancels its spin. r²SCAN also puts its one empty majority-spin 4f level at or just above the Fermi level, which closes any real gap or makes it far too narrow."]}, "run_times": {"this_property": ["Our DFT code, r²SCAN single point with Bader charges (20 atoms, 108 k-points, spin-polarised): 88 s on 16 vCPUs (AMD EPYC)."]}}